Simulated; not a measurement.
{"formula": "Ba(NH3)2S2", "space_group": "P-1", "property": "refractive index and optical absorption", "method": {"name": "r²SCAN+rVV10 by independent particles, moved to HSE06's gap, without excitons, local fields, phonons or spin–orbit coupling", "program": "dft", "known_error": "In our tests on 54 crystals with direct gaps over 1.2 eV, it missed the refractive index measured below the gap by 3% on average, while Abbe numbers were about a quarter too high, and absorption near the edge was often only half the measured."}, "notes": ["Local fields would lower the index and the absorption most for light polarised perpendicular to its layers. In our tests on four layered semiconductors, that index less the one within the layers was 0.2 to 0.6 too high, so a large birefringence may be half the real one, and a small one many times too small or of the wrong sign.", "The onsets share the error of HSE06's gap. In our tests on 150 semiconductors to which it gave 1 to 4 eV, HSE06 missed the measured gap by 0.3 eV on average, and was up to about 1 eV too narrow in ionic ones.", "The remaining notes are on the crystal's structure and ground state.", "The gap in r²SCAN+rVV10 is typically 20 to 30% too narrow, by our tests."], "structure": {"cell": {"a": 4.398, "b": 4.39, "c": 7.769, "alpha": 72.56, "beta": 82.13, "gamma": 89.91}, "sites": [["Ba", "1a", 0, 0, 0], ["N", "2i", 0.1934, 0.1951, 0.5955], ["H", "2i", 0.1566, 0.3377, 0.4708], ["H", "2i", 0.2446, -0.0223, 0.5812], ["H", "2i", 0.3881, 0.2828, 0.6245], ["S", "2i", 0.4533, 0.4141, 0.1437]], "relaxed_in": "r²SCAN+rVV10", "starting_structure": "a calculated one from the Alexandria database"}, "values": {"refractive_index_at_long_wavelengths": 1.9, "electronic_permittivity": 3.63, "refractive_index_at_589_nm": 1.96, "refractive_index_at_589_nm_by_polarisation": {"at 28° from b": 1.9, "at 29° from a": 1.91, "nearly perpendicular to the ab plane": 2.06}, "birefringence_at_long_wavelengths": 0.145, "birefringence_at_589_nm": 0.158, "abbe_number": 24, "onset_of_direct_absorption_at_1_per_μm_eV": 3.38, "onset_above_band_gap_eV": 0.52, "onset_of_direct_absorption_at_10_per_μm_eV": 5.39, "direct_absorption_at_589_nm_per_μm": 0, "efficiency_of_an_ideal_solar_cell_0.5_μm_thick_by_direct_absorption_percent": 1.4}, "ground_state": {"method": "r²SCAN+rVV10", "program": "dft", "energy_above_hull_meV_per_atom": 12, "magnetic_order": "none"}, "notes_on_the_results": {"notes": ["Every transition is moved up by 0.70 eV, which makes the least direct gap 3.13 eV, as in HSE06. The band gap in HSE06 is 2.86 eV, and without phonons nothing is absorbed between the two.", "The transition across r²SCAN+rVV10's least direct gap, at Γ, is forbidden or nearly so: its Kane energy 2|p|²/m is under 0.01 eV. The first transition at that point whose mean Kane energy is 1 eV or more lies 2.28 eV higher.", "Some polarisation reaches 1 per μm at 3.31 eV, and at 3.73 eV all of them do, a spread of 0.42 eV. The first polarisation lies at 34° from a and the last at 29° from b, 76° apart. In between, the strongest absorption falls back to 1.6 per μm, at 3.66 eV.", "Up to 10 eV, the mean ε₂, smoothed by 0.1 eV, has peaks of 0.38 at 4.0 eV, 5.6 at 6.3 eV and 6.4 at 7.9 eV.", "Sunlight (AM1.5G) offers 2.7 mA/cm² above the band gap of 2.86 eV, of which a film 500 nm thick on a mirror, with no reflection at its front, absorbs 0.6 by direct transitions. With only the radiative loss of a perfect absorber with that gap, a film's efficiency would be 1.4%."]}, "run_times": {"this_property": ["HSE06 single point with band energies (11 atoms, 72 k-points, bands at 3 k-points): 24 s on 16 vCPUs (Intel Xeon).", "r²SCAN+rVV10 single point with independent-particle optics (11 atoms, 120 k-points, 60-point k-mesh for the optics, 56 bands, k·p interpolation between the k-points): 60 s on 4 vCPUs (Intel Xeon).", "r²SCAN+rVV10 single point with independent-particle optics (11 atoms, 120 k-points, 1 k-point for the optics, 21 empty bands): 37 s on 4 vCPUs (Intel Xeon).", "Together these used 13 vCPU-minutes."]}}